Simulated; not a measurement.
{"step": "cymene* + O* → cyclo[C(C(CH3)2)CHCHC(CH3)CHCH]* + OH*", "abbreviations": {"cymene": "p-cymene, C10H14"}, "face": "Ru(10-11)", "about": "Part of a network of reactions for the thermal atomic layer deposition of Ru on itself. The slab was cut from the crystal at rev-vdW-DF2's lattice (a = 2.711, c = 4.276 Å), and is 6.5 Å thick, with its lowest 50% of atoms held. In rev-vdW-DF2 its surface energy is 10% above that of the lowest face that was tried, (0001). In rev-vdW-DF2's tests of this slab with Cl, CO and an adatom, a finer k-mesh than the energies' moved an energy of adsorption by up to 0.02 eV (1.0%), a wider cell (where the site was the same) by 0.008 eV (0.4%), and more held layers by 0.09 eV (4.8%), where the percentages are of those energies' mean size.", "method": "Plane-wave PAW DFT in our DFT code. rev-vdW-DF2 made the structures and vibrations, from starts that learned potentials proposed, and r²SCAN+rVV10, optB88-vdW and RPBE are single points on those structures. optB88-vdW is close kin to rev-vdW-DF2, so their agreement shows little, and RPBE has no dispersion, so it binds large fragments too weakly. A star marks what is adsorbed. Each fragment is alone in its cell on a clean face, where a film that grows is crowded and rough. Energies are electronic, with no zero-point energy unless they say so. The slab is Ru96, with its lowest 48 atoms held, in a cell of 1.59 nm² by 25 Å, with a dipole correction. Its k-mesh is 2×2 shifted for structures and 2×2 shifted for energies, which are extrapolated from a Gaussian smearing of 0.2 eV. Each energy had a search for lower electronic states. rev-vdW-DF2's also tested for a magnet, and the other methods have spin only where it found one. Wavenumbers are with the slab held still, so by the reduced mass the stretch of a bond to one of its atoms is too low, by up to about half where that atom is much the lighter. Reactants and products are each at their lowest found, and apart, from runs that aren't among those timed here. Atoms count as bonded within 1.22 times the sum of their covalent radii plus 0.1 Å, and hollows of different stacking aren't told apart.", "search": "The learned potential PET-MAD began 18 scans and 40 guesses with the bonds half made, and refined the lowest, which it also tried at 24 other places. Another learned potential climbed from 32 copies of the lowest tops. DFT tried 4 of the lowest paths, and a lower one may exist. Moves between sites and conformers are taken to be faster than the step. One calculator jumped between all these structures, which is the likely cause of any warning on its trajectory's energy.", "known_errors": ["Against 15 barriers of small molecules on Ru, Rh, Ir and NiAl, derived from measurements (three are those of functionals that match molecular beams, one of them RPBE), the mean absolute error was 0.41 eV (46% of the mean size) in rev-vdW-DF2, 0.50 (55%) in r²SCAN+rVV10, 0.35 (39%) in optB88-vdW and 0.16 (18%) in RPBE. On average rev-vdW-DF2 put the 7 from the gas 0.56 eV (77%) too low, the 5 splittings on the surface 0.29 eV (31%) too low and the 3 recombinations 0.28 eV (22%) too high. In rev-vdW-DF2, 29 differences between them of over 0.2 eV (0.87 on average) were 58% off, and 86% had the right sign. So rev-vdW-DF2 missed our pass mark (0.2 eV and 25%, with differences under 50% off and 85% right in sign). RPBE met it. Trends between faces are barely tested. No measured case had a halogen, a precursor or a large ligand, or was on Mo or a silicide.", "A random 162 steps were searched again on PET-MAD alone, about three times as hard and from another seed. In rev-vdW-DF2 its top was over 0.1 eV lower (about 14% of a typical barrier) in 24, and that much higher in 11. Only 10 of the lower ones were converged saddles that lead to the products, and those were at most 0.5 eV lower.", "As a test of the program alone, VASP made r²SCAN+rVV10 single points on the same structures for 1099 steps of smaller fragments without spin. Its barriers differed from our DFT code's by a mean 0.004 eV (0.6% of their mean size), and by at most 0.03."], "outcome": "The top is a saddle that was converged on DFT's forces, with a negative curvature along its mode. DFT relaxations from its two sides gave the structures before and after it. Those could stop at 0.05 eV/Å, so either may be a shelf and no true minimum.", "top_above_the_reactants_eV": {"rev-vdW-DF2": 1.28, "r²SCAN+rVV10": 1.38, "optB88-vdW": 1.25, "RPBE": 1.22, "range": "0.16 eV, 12% of their mean size (0.13 eV without RPBE)"}, "reaction_energy_eV": {"rev-vdW-DF2": 0.03, "r²SCAN+rVV10": -0.03, "optB88-vdW": 0.05, "RPBE": 0.33, "range": "0.36 eV, 327% of their mean size (0.08 eV without RPBE)", "signs": "too near zero to tell"}, "rates": {"about": "By transition-state theory, at kT/h over the highest in free energy of the top and the two sides, with no tunnelling, diffusion or count of equivalent paths. Where two fragments meet, a constant is per site, and is to be multiplied by both coverages. The adsorbate's atoms vibrate harmonically on a rigid slab, with imaginary modes and those under 50 cm⁻¹ raised to that, which understates the entropy of what is loosely bound.", "°C": [200, 300, 400], "forward": {"rev-vdW-DF2_zero_point_change_to_the_top_eV": -0.12, "rev-vdW-DF2_prefactor_over_the_top_at_300_°C_per_s": "7.9e+12", "log10_rate_constant_per_s": {"rev-vdW-DF2": [0.4, 2.7, 4.2], "r²SCAN+rVV10": [-0.6, 1.8, 3.5], "optB88-vdW": [0.8, 2.9, 4.5], "RPBE": [1.1, 3.2, 4.7], "range": [1.7, 1.4, 1.2], "range_without_RPBE": [1.4, 1.1, 1.0]}}, "backward": {"rev-vdW-DF2_zero_point_change_to_the_top_eV": -0.09, "rev-vdW-DF2_prefactor_over_the_top_at_300_°C_per_s": "1.2e+13", "log10_rate_constant_per_s": {"rev-vdW-DF2": [0.7, 2.9, 4.4], "r²SCAN+rVV10": [-1.0, 1.5, 3.2], "optB88-vdW": [1.2, 3.3, 4.8], "RPBE": [4.5, 6.0, 7.1], "range": [5.5, 4.5, 3.9], "range_without_RPBE": [2.2, 1.8, 1.6]}}}, "in_rev-vdW-DF2": {"apart": {"cymene*": "C to 1 Ru (×6)", "O*": "O to 3 Ru", "cyclo[C(C(CH3)2)CHCHC(CH3)CHCH]*": "C to 1 Ru (×6)", "OH*": "O to 3 Ru"}, "along_the_path": {"before": {"eV_against_the_top_on_the_structures_mesh": -1.17, "parting_C11–H12_Å": 1.12, "forming_H12–O25_Å": 3.0, "bonded": "C to 1 Ru (×6); O to 3 Ru"}, "top": {"eV_against_the_top_on_the_structures_mesh": 0.0, "parting_C11–H12_Å": 1.48, "forming_H12–O25_Å": 1.15, "bonded": "C to 1 Ru (×5); O to 3 Ru"}, "after": {"eV_against_the_top_on_the_structures_mesh": -0.08, "parting_C11–H12_Å": 1.92, "forming_H12–O25_Å": 1.0, "bonded": "C to 1 Ru (×5); O to 3 Ru"}}, "at_the_top": {"bonds_to_the_slab_Å": {"C5–Ru(s)": [2.19], "C6–Ru(s)": [2.22], "C8–Ru(s)": [2.23], "C21–Ru(s)": [2.2], "C23–Ru(s)": [2.28], "O25–Ru(s)": [2.06, 2.08, 2.25]}, "own_bonds_Å": {"C1–C5": 1.52, "C5–C6": 1.47, "C6–C8": 1.44, "C8–C10": 1.46, "C10–C11": 1.42, "C11–C13": 1.52, "C11–C17": 1.52, "C10–C21": 1.45, "C5–C23": 1.46, "C21–C23": 1.44, "H12–O25": 1.15}, "bader_charge_e": -0.97, "bader_charges_e": {"C1": 0.01, "C5": -0.08, "C6": -0.12, "C8": -0.12, "C10": 0.0, "C11": -0.11, "C13": 0.03, "C17": 0.02, "C21": -0.12, "C23": -0.13, "O25": -0.98}, "work_function_eV": {"clean": 5.2, "with_it": 4.42}, "d_band_centre_of_the_bonded_atoms_when_clean_eV": -1.37, "largest_move_of_a_slab_atom_Å": 0.14, "wavenumbers_cm-1": "945i 49 76 91 116 126 158 178 184 222 230 248 277 297 309 327 348 371 417 449 481 510 555 559 599 677 717 747 794 803 853 881 885 929 939 966 974 991 1036 1051 1063 1107 1118 1132 1162 1177 1242 1286 1312 1332 1336 1353 1361 1372 1395 1414 1425 1427 1436 1439 1452 1501 2871 2899 2916 2918 2960 2967 2970 2986 2997 3013 3017 3084 3085", "structure_Å": "C1 0.00 0.00 2.67; H2 -1.05 -0.18 2.39; H3 0.08 -0.17 3.77; H4 0.24 1.06 2.48; C5 0.95 -0.92 1.93; C6 2.38 -0.62 2.05; H7 2.63 0.40 2.36; C8 3.38 -1.63 2.28; H9 4.33 -1.29 2.68; C10 2.99 -3.00 2.61; C11 3.86 -3.90 3.26; H12 4.26 -4.83 2.18; C13 3.27 -5.03 4.10; H14 2.82 -4.64 5.03; H15 4.06 -5.74 4.39; H16 2.50 -5.61 3.57; C17 5.22 -3.42 3.71; H18 5.16 -2.77 4.61; H19 5.75 -2.86 2.92; H20 5.86 -4.28 3.97; C21 1.62 -3.36 2.28; H22 1.24 -4.31 2.65; C23 0.63 -2.35 1.97; H24 -0.42 -2.61 2.18; O25 4.55 -5.60 1.38; Ru(s) 0.67 -0.75 -0.24; Ru(s) 3.32 -1.14 0.11; Ru(s) 1.49 -3.31 0.09; Ru(s) 3.55 -4.94 -0.30; Ru(s) 6.12 -5.30 0.04; Ru(s) 4.37 -7.40 0.04"}}, "notes": ["Whatever has over nine atoms other than H is in a wider cell than the rest. Each energy is taken against its own cell's clean slab."], "run_times": ["a search for a fragment's poses with the learned potential PET-MAD (120 atoms): 666 s on 16 vCPUs (AMD EPYC).", "a search for a step's saddles with the learned potential PET-MAD (121 atoms): 3,595 s on 16 vCPUs (Intel Xeon).", "rev-vdW-DF2 search for a saddle and its ends in our DFT code, with the learned potential PET-MAD choosing the steps, 2 runs (121 atoms): 1,063 to 2,681 s each on 16 vCPUs (AMD EPYC, Intel Xeon).", "rev-vdW-DF2 relaxation of a slab in our DFT code (96 atoms): 107 s on 16 vCPUs (Intel Xeon).", "rev-vdW-DF2 single point on a slab in our DFT code, with a search for lower electronic states, 3 runs (96 to 121 atoms): 45 to 533 s each on 16 vCPUs (AMD EPYC, Intel Xeon).", "r²SCAN+rVV10 single point on a slab in our DFT code, with a search for lower electronic states, 2 runs (96 to 121 atoms): 422 to 1,252 s each on 16 vCPUs (Intel Xeon).", "optB88-vdW single point on a slab in our DFT code, with a search for lower electronic states, 2 runs (96 to 121 atoms): 58 to 102 s each on 16 vCPUs (AMD EPYC).", "RPBE single point on a slab in our DFT code, with a search for lower electronic states, 2 runs (96 to 121 atoms): 39 to 67 s each on 16 vCPUs (AMD EPYC).", "searches for saddles and their ends with a learned potential, and not DFT (121 atoms): 18 s on one shared H100.", "rev-vdW-DF2 force constants of an adsorbate by finite differences in our DFT code, 5 runs (121 atoms): 1,345 to 3,176 s each on 16 vCPUs (AMD EPYC, Intel Xeon)."]}